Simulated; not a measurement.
{"title": "Zn dissolved in Nb₄N₃", "series": ["Guests in Nb₄N₃, between the sites", "Guests in Nb₄N₃, on the N site", "Guests in Nb₄N₃, on the Nb site", "Zn in conducting nitrides, between the sites", "Zn in conducting nitrides, on a metal's site", "Zn in conducting nitrides, on a non-metal's site"], "method": "Plane-wave PAW DFT in our DFT code, in a neutral periodic cell of the ideal crystal, of fixed size, at 0 K, with no zero-point energy or spin–orbit coupling. The learned potential PET-OMat-S 1.0 proposed starting structures, and gives none of the values. r²SCAN relaxed them with quicker settings: a 2×2×2 k-mesh, a smearing of 0.2 eV, coarser grids, larger cores for a host's late metals, and plane waves that fade out around 390 eV. r²SCAN's energies are single points at those structures, on a 6×6×6 mesh (interpolated from a coarser one) with that cutoff at 510 eV and a search for lower electronic and magnetic states, and are extrapolated from a smearing of 0.1 eV to none. PBEsol, RPBE and optB86b-vdW gave single points on the coarse mesh, with spin only where r²SCAN has moments and with those structures stretched to each one's own lattice, and take r²SCAN's correction for the mesh.", "definitions": "A solution energy is that of putting one guest atom in the crystal, and is positive where that costs energy. The guest comes from hexagonal close-packed Zn. A removed host atom goes to a reservoir at either of two limits. Each is where the host meets that pure element (body-centred cubic Nb; N₂ gas) or, if that comes first, where the other element's vacancies cost nothing. Each method has its own limits, which are named as in r²SCAN. These are outer bounds, which ignore antisites, the host's other compounds and any that the guest would form. A relaxation volume is by how much the defect would swell the crystal at a fixed shape (which the bulk modulus also assumes), from the cell's pressure. The strain energy is roughly what that swelling would take off the solution energy, and hasn't been taken off. A route's highest saddle includes the making of any vacancy, and so is its activation energy in equilibrium, along its easiest direction. Routes and sites that aren't listed aren't compared, and may be lower.", "known_errors": "These solution energies haven't been checked against measurements. Interstitials' barriers in compounds haven't been checked against measurements. In compounds, activation energies were on average 51% off the measured ones, and 9 of 10 were too high. That misses our mark for the values. In tests, a final mesh 1.6 times as dense moved 9 solution energies by 0.03 eV on average (0.9% of their size, and 0.06 eV at most). Cells of twice the size moved 15 solution energies by 0.05 eV on average (1.4% of their size, and 0.19 eV at most). VASP in our DFT code's place moved 9 solution energies by 0.01 eV on average (0.3% of their size, and 0.03 eV at most).", "doubts": ["Some of these results are doubtful; see the notes after them."], "host": {"name": "Nb₄N₃", "structure": "Nb₄N₃ type, which is rock salt with ordered vacancies on a quarter of the nitrogen sites", "space_group": "I4/mmm (139)", "r²SCAN lattice constants, Å": [4.396, 4.396, 8.615], "r²SCAN bulk modulus, GPa": 299, "supercell": "112 sites, at least 12.31 Å from their images", "formation energy, eV per atom": {"r²SCAN": -1.13, "PBEsol": -1.17, "RPBE": -0.84, "optB86b-vdW": -1.16}, "r²SCAN mean Bader charges, e": {"Nb": 1.36, "N": -1.82}, "r²SCAN chemical potentials, in eV from the pure elements'": {"Nb-rich (where N vacancies cost nothing)": {"Nb": -0.1, "N": -2.51}, "N-rich (where Nb vacancies cost nothing)": {"Nb": -1.73, "N": -0.34}}}, "sites": {"on the Nb site": {"solution energy, eV": {"against pure Nb": {"r²SCAN": 2.17, "PBEsol": 2.44, "RPBE": 2.12, "optB86b-vdW": 2.3}, "Nb-rich (where N vacancies cost nothing)": {"r²SCAN": 2.07, "PBEsol": 2.43, "RPBE": 2.04, "optB86b-vdW": 2.28}, "N-rich (where Nb vacancies cost nothing)": {"r²SCAN": 0.44, "PBEsol": 0.39, "RPBE": 0.67, "optB86b-vdW": 0.27}}, "agreement": "r²SCAN, PBEsol, RPBE and optB86b-vdW put its value against pure Nb from 2.12 to 2.44 eV, a spread of 15% of r²SCAN's value.", "in r²SCAN": {"guest's nearest atoms' distances, Å": {"N": [2.25, 2.25, 2.25, 2.25, 2.72], "Nb": [2.78, 2.78, 2.78, 2.78]}, "guest's Bader charge, e": 0.63, "guest's Bader volume, Å³": 11.0, "guest's moment, μB": 0.0, "relaxation volume, Å³": -1.0, "those distances in the perfect crystal, Å": {"N": [2.2, 2.2, 2.2, 2.2, 2.23]}, "guest's distance from the site, Å": 0.44, "largest move of a host atom, Å": 0.05, "strain energy of the fixed cell, eV": 0.0, "atoms around the guest (x y z from it, Å)": "N 0.00 -2.18 0.54; N -2.18 0.00 0.54; N 2.18 0.00 0.54; N 0.00 2.18 0.54; N 0.00 0.00 2.72; Nb 0.00 2.25 -1.63; Nb 2.25 0.00 -1.64; Nb -2.25 0.00 -1.64; Nb 0.00 -2.25 -1.64; Nb 2.19 -2.19 0.60; Nb -2.19 -2.19 0.60; Nb -2.19 2.19 0.60; Nb 2.19 2.19 0.60; Nb -2.17 0.00 2.67; Nb 0.00 -2.17 2.67; Nb 0.00 2.17 2.66; Nb 2.17 0.00 2.67", "each Wyckoff site's energy over the lowest, with the quicker settings, eV": [["4c", 0.54], ["4e", 0.0]]}}, "on the N site": {"solution energy, eV": {"against pure N": {"r²SCAN": 6.39, "PBEsol": 6.53, "RPBE": 5.74, "optB86b-vdW": 6.41}, "Nb-rich (where N vacancies cost nothing)": {"r²SCAN": 3.87, "PBEsol": 3.82, "RPBE": 3.89, "optB86b-vdW": 3.73}, "N-rich (where Nb vacancies cost nothing)": {"r²SCAN": 6.04, "PBEsol": 6.53, "RPBE": 5.71, "optB86b-vdW": 6.41}}, "agreement": "r²SCAN, PBEsol, RPBE and optB86b-vdW put its value against pure N from 5.74 to 6.53 eV, a spread of 12% of r²SCAN's value.", "in r²SCAN": {"guest's nearest atoms' distances, Å": {"Nb": [2.39, 2.39, 2.4, 2.41, 2.41, 2.41]}, "guest's Bader charge, e": -1.05, "guest's Bader volume, Å³": 14.5, "guest's moment, μB": 0.0, "relaxation volume, Å³": 11.9, "those distances in the perfect crystal, Å": {"Nb": [2.2, 2.2, 2.2, 2.2, 2.23, 2.23]}, "guest's distance from the site, Å": 0.0, "largest move of a host atom, Å": 0.21, "strain energy of the fixed cell, eV": 0.1, "atoms around the guest (x y z from it, Å)": "Nb 0.00 0.00 -2.39; Nb 0.00 0.00 2.39; Nb 0.00 -2.40 0.00; Nb -2.41 0.00 0.00; Nb 2.41 0.00 0.00; Nb 0.00 2.41 0.00; N -2.22 0.00 -2.19; N 0.00 2.22 -2.19; N 0.00 2.22 2.19; N -2.22 0.00 2.19; N 0.00 -2.22 -2.19; N 2.22 0.00 -2.19; N 0.00 -2.22 2.19; N 2.22 0.00 2.19", "each Wyckoff site's energy over the lowest, with the quicker settings, eV": [["2a", 0.0], ["4d", 0.8]]}}, "added, as an interstitial": {"solution energy, eV": {"r²SCAN": 3.75, "PBEsol": 3.45, "RPBE": 3.68, "optB86b-vdW": 3.44}, "agreement": "r²SCAN, PBEsol, RPBE and optB86b-vdW put it from 3.44 to 3.75 eV, a spread of 8% of r²SCAN's value.", "in r²SCAN": {"form": "The guest lies off the sites, 2.08 Å from the nearest.", "guest's nearest atoms' distances, Å": {"Nb": [2.36, 2.36, 2.4, 2.4, 2.4, 2.4]}, "guest's Bader charge, e": -0.89, "guest's Bader volume, Å³": 13.7, "guest's moment, μB": 0.0, "relaxation volume, Å³": 12.5, "atoms around the guest (x y z from it, Å)": "Nb 0.00 0.00 2.36; Nb 0.00 0.00 -2.36; Nb 0.00 2.40 0.00; Nb 2.40 0.00 0.00; Nb -2.40 0.00 0.00; Nb 0.00 -2.40 0.00; N 2.21 0.00 2.16; N 0.00 2.22 2.16; N -2.21 0.00 2.16; N 0.00 2.21 -2.16; N 0.00 -2.21 2.16; N 2.21 0.00 -2.16; N 0.00 -2.22 -2.16; N -2.22 0.00 -2.16; N 2.21 2.21 0.00; N -2.21 2.21 0.00; N 2.21 -2.21 0.00; N -2.21 -2.21 0.00", "strain energy of the fixed cell, eV": 0.11}}}, "compared": {"Nb-rich (where N vacancies cost nothing)": {"lowest of these sites": {"r²SCAN": "Nb site", "PBEsol": "Nb site", "RPBE": "Nb site", "optB86b-vdW": "Nb site"}, "each route's highest saddle over the guest on its lowest site, eV": {"as an interstitial": {"r²SCAN": 5.2, "PBEsol": 4.87, "RPBE": 5.09, "optB86b-vdW": 4.86}, "by Nb vacancies": {"r²SCAN": 5.04, "PBEsol": 5.48, "RPBE": 4.51, "optB86b-vdW": 5.28}}, "lowest of these routes": {"r²SCAN": "by Nb vacancies", "PBEsol": "as an interstitial", "RPBE": "by Nb vacancies", "optB86b-vdW": "as an interstitial"}}, "N-rich (where Nb vacancies cost nothing)": {"lowest of these sites": {"r²SCAN": "Nb site", "PBEsol": "Nb site", "RPBE": "Nb site", "optB86b-vdW": "Nb site"}, "each route's highest saddle over the guest on its lowest site, or in a pair with a vacancy where that lies lower, eV": {"as an interstitial": {"r²SCAN": 7.12, "PBEsol": 6.91, "RPBE": 6.69, "optB86b-vdW": 7.03}, "by Nb vacancies": {"r²SCAN": 3.71, "PBEsol": 3.44, "RPBE": 3.36, "optB86b-vdW": 3.43}}, "such a pair's depth under the lowest site, with its vacancy paid for and with no clusters, eV": {"on Nb sites": {"r²SCAN": 0.3, "PBEsol": -0.01, "RPBE": 0.23, "optB86b-vdW": 0.16}}, "lowest of these routes": {"r²SCAN": "by Nb vacancies", "PBEsol": "by Nb vacancies", "RPBE": "by Nb vacancies", "optB86b-vdW": "by Nb vacancies"}}}, "notes_on_the_results": {"doubts": ["The route as an interstitial has doubts, which its own record lists."]}, "run_times": ["r²SCAN relaxation of the perfect supercell, in our DFT code (112 atoms): 61 s on 16 vCPUs (AMD EPYC).", "r²SCAN single points at the full cutoff, on the fine mesh with a search for lower electronic states, and on the coarse mesh, in our DFT code (112 atoms): 877 s on 16 vCPUs (AMD EPYC).", "single points in PBEsol, RPBE, optB86b-vdW, in our DFT code (112 atoms): 143 s on 8 vCPUs (AMD EPYC).", "relaxations of a reference crystal or molecule in each functional, in our DFT code, 8 runs (1 to 7 atoms): 7 to 106 s each on 8 vCPUs (AMD EPYC).", "a search for single sites' forms with the learned potential PET-OMat-S 1.0, which only proposes structures, 2 runs (112 atoms): 116 to 137 s each on 4 vCPUs (AMD EPYC).", "r²SCAN relaxations of one site, in our DFT code, 2 runs (112 atoms): 193 to 266 s each on 8 vCPUs (AMD EPYC 9755, Intel Xeon 6975P-C).", "r²SCAN single points at the full cutoff, on the fine mesh with a search for lower electronic states, and on the coarse mesh, in our DFT code, 6 runs (112 to 113 atoms): 39 to 51 s each on one H100.", "single points in PBEsol, RPBE, optB86b-vdW, in our DFT code, 3 runs (112 to 113 atoms): 12 to 27 s each on one H100.", "a search for forms and paths with the learned potential PET-OMat-S 1.0, which only proposes structures, 2 runs (113 atoms): 690 to 1,865 s each on 8 vCPUs (Intel Xeon).", "a stretch of the search for the lowest path, which is many r²SCAN relaxations and elastic bands, in our DFT code, 3 runs (113 atoms): 228 to 629 s each on one H100.", "a search for forms and paths with the learned potential PET-MAD-S 1.6, which only proposes structures (113 atoms): 5,485 s on 8 vCPUs (AMD EPYC)."]}